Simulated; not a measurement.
{"formula": "Cs4RbH5", "space_group": "R-3m", "property": "band gap under pressure", "method": {"name": "r²SCAN+rVV10, from cells of slightly less and more volume with the shape and atoms relaxed, at 0 K", "program": "dft", "known_error": "In our tests of r²SCAN on nine mostly stiff crystals without moments, the gap's dE/d ln V was on average 1.0 eV from the measured one and its dE/dP 7 meV per GPa, though a soft crystal's error per GPa can be many times that."}, "notes": ["The remaining notes are on the crystal's structure and ground state.", "The gap in r²SCAN+rVV10 is typically 20 to 30% too narrow, by our tests."], "structure": {"cell": {"a": 4.389, "c": 54.07}, "sites": [["Cs", "6c", 0, 0, 0.2006], ["Cs", "6c", 0, 0, 0.3981], ["Rb", "3a", 0, 0, 0], ["H", "3b", 0, 0, 0.5], ["H", "6c", 0, 0, 0.0987], ["H", "6c", 0, 0, 0.303]], "relaxed_in": "r²SCAN+rVV10", "starting_structure": "a calculated one from the Alexandria database"}, "values": {"gap_slope_with_pressure_meV_per_GPa": -115, "gap_slope_with_log_volume_eV": 1.26, "least_direct_gap_slope_with_log_volume_eV": 1.14, "hydrostatic_bulk_modulus_GPa": 10.9}, "ground_state": {"method": "r²SCAN+rVV10", "program": "dft", "energy_above_hull_meV_per_atom": 8, "band_gap_eV": 2.61, "magnetic_order": "none"}, "notes_on_the_results": {"notes": ["With 2% less and more volume (steps of 0.02 in ln V), and the shape and atoms relaxed, the pressure changes by +0.23 and −0.21 GPa, which is a bulk modulus of 10.9 GPa. Each 1% of volume changes a by 0.34% and c by 0.31%.", "The r²SCAN+rVV10 gap changes by −26 meV when squeezed and by +25 meV when stretched, so dE/d ln V is 1.26 eV and dE/dP is −115.1 meV per GPa.", "The least direct gap changes by −23 meV when squeezed and by +22 meV when stretched, so its dE/d ln V is 1.14 eV and its dE/dP is −104.4 meV per GPa."]}, "run_times": {"this_property": ["r²SCAN+rVV10 relaxation in a fixed cell, 5 runs (10 atoms, 169 k-points): from 5 s to 14 s (both of those: 1 step) on 16 vCPUs (Intel Xeon), summing to 42 s.", "r²SCAN+rVV10 single point with band energies, 3 runs (10 atoms, bands at 20 k-points): from 12 s (25 k-points) to 14 s (49 k-points) on 4 vCPUs (Intel Xeon), summing to 39 s.", "Together these used 14 vCPU-minutes."]}}